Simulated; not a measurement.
{"formula": "C4H12N18O4Zn", "space_group": "P2_1/c", "property": "relaxed structure and formation energy", "method": {"name": "r²SCAN+rVV10", "program": "dft", "known_error": "On molecular and organic crystals with hydrogen in our tests, none with a Hubbard U, it put 14 formation energies 0.1 eV per atom below their measured enthalpies, and made volumes 5% too small, on average. Its competing phases and elements may have used any of our builds. Put on one zero, their energies agreed within 0.13 meV per atom in nine of ten, but about one magnetic run in fifty ended in another state."}, "notes": ["The hull is built from a list of measured and predicted phases of these elements, in the same method. Most of those were relaxed by a learned potential and then loosely by DFT, which in a few left the potential's cell as it was.", "The formation energy leaves out zero-point energy, which matters with so much hydrogen, and in our tests those of compounds rich in N–H bonds lay 0.06 to 0.19 eV per atom below their measured enthalpies.", "The cohesive energy is relative to free atoms, and not to free molecules.", "An organic compound can lie far above the hull and still keep, since its bonds change only over high barriers.", "The groups are judged by their atoms' distances, and leave out bonds to metals.", "A label such as C1 counts that element's sites, in the structure's order.", "The formation energy is relative to hcp Zn, graphite, O₂ molecules, N₂ molecules and H₂ molecules.", "Our list of phases has no other structure of this formula, so none was compared.", "In a crystal of molecules, the gap in r²SCAN+rVV10 was typically 35 to 45% narrower than by G₀W₀ in our tests."], "structure": {"cell": {"a": 7.399, "b": 15.022, "c": 6.603, "beta": 107.47}, "sites": [["Zn", "2a", 0, 0, 0], ["C", "4e", 0.2588, 0.1725, 0.0829], ["C", "4e", 0.4289, 0.0398, 0.2201], ["O", "4e", 0.0378, 0.5434, 0.2123], ["O", "4e", 0.3588, 0.7361, 0.9946], ["N", "4e", 0.0101, 0.7044, 0.641], ["N", "4e", 0.0733, 0.2211, 0.4188], ["N", "4e", 0.0989, 0.1359, 0.9577], ["N", "4e", 0.2432, 0.2387, 0.5587], ["N", "4e", 0.2883, 0.5186, 0.6456], ["N", "4e", 0.3707, 0.5983, 0.6839], ["N", "4e", 0.4099, 0.1307, 0.2126], ["N", "4e", 0.4056, 0.0011, 0.6957], ["N", "4e", 0.4494, 0.0878, 0.7214], ["H", "4e", 0.0079, 0.6046, 0.1644], ["H", "4e", 0.158, 0.5284, 0.1857], ["H", "4e", 0.2486, 0.7152, 0.8826], ["H", "4e", 0.3237, 0.708, 0.5491], ["H", "4e", 0.3319, 0.1843, 0.6272], ["H", "4e", 0.517, 0.169, 0.3154]], "relaxed_in": "r²SCAN+rVV10", "before_relaxation": {"source": "a measured one from the Crystallography Open Database", "space_group": "P2_1/c", "cell": {"a": 7.56, "b": 15.038, "c": 6.879, "beta": 107.33}, "sites": [["Zn", "2a", 0, 0, 0], ["C", "4e", 0.2562, 0.1724, 0.092], ["C", "4e", 0.4201, 0.0383, 0.2193], ["O", "4e", 0.0503, 0.5387, 0.2205], ["O", "4e", 0.3535, 0.7318, 0.9966], ["N", "4e", 0.0034, 0.7068, 0.6229], ["N", "4e", 0.0815, 0.2191, 0.4341], ["N", "4e", 0.0997, 0.1369, 0.9742], ["N", "4e", 0.2467, 0.2392, 0.5697], ["N", "4e", 0.2808, 0.5193, 0.6488], ["N", "4e", 0.3617, 0.5996, 0.6813], ["N", "4e", 0.403, 0.1295, 0.2168], ["N", "4e", 0.4179, 0.0027, 0.7045], ["N", "4e", 0.4611, 0.0897, 0.7323], ["H", "4e", 0.011, 0.589, 0.169], ["H", "4e", 0.159, 0.532, 0.22], ["H", "4e", 0.301, 0.704, 0.886], ["H", "4e", 0.304, 0.721, 0.508], ["H", "4e", 0.329, 0.193, 0.634], ["H", "4e", 0.485, 0.163, 0.293]]}}, "values": {"formation_energy_eV_per_atom": -0.236, "energy_above_hull_meV_per_atom": 217, "cohesive_energy_eV_per_atom": 4.29, "band_gap_eV": 3.82, "gap_is_direct": true, "least_direct_gap_eV": 3.82, "density_g_per_cm3": 2.1, "volume_Å3_per_atom": 8.98, "magnetic_order": "none", "covalent_groups_of_non_metals_per_formula_unit": {"C2H2N9": 2, "H2O": 4}, "dimensions_of_bonding": 0, "is_polar": false, "nearest_neighbours_Å": {"O–H": 0.97, "N–H": 1.05, "N–N": 1.28, "C–N": 1.33, "Zn–N": 2.08}, "neighbours": {"Zn": "4 N (2 at 2.08 and 2 at 2.21 Å) and 2 O at 2.11 Å [ZnN₄O₂ octahedron, angles 81 to 99°]", "C1 and C2": "3 N at 1.33 to 1.37 Å", "O1": "2 H at 0.98 Å (107° apart) and 1 Zn at 2.11 Å", "O2": "2 H at 0.97 and 0.98 Å (108° apart)", "N1, N2, N6 and N9": "2 N at 1.28 to 1.35 Å (108 to 111° apart)", "N3 and N5": "1 C at 1.34 Å, 1 N at 1.33 to 1.35 Å (C–N–N 105 to 106°) and 1 Zn at 2.08 to 2.21 Å", "N4": "1 H at 1.06 Å, 1 C at 1.34 Å and 1 N at 1.34 Å (C–N–N 108°)", "N7": "1 H at 1.05 Å and 2 C at 1.34 and 1.37 Å (C–N–C 123°)", "N8": "1 C at 1.33 Å and 1 N at 1.34 Å (C–N–N 104°)", "H1, H2, H3 and H4": "1 O at 0.97 to 0.98 Å, facing 1 N at 1.86 to 2.00 Å (O–H···N 155 to 174°)", "H5": "1 N at 1.06 Å, facing 1 N at 1.71 Å (N–H···N 172°)", "H6": "1 N at 1.05 Å, facing 1 O at 1.66 Å (N–H···O 165°)"}, "lowest_mixture_of_other_formulas": [{"formula": "NH4CH2O2N", "space_group": "Ibam", "share_of_atoms": 0.329, "formation_energy_eV_per_atom": -0.731, "structure_is_from": "the Materials Project"}, {"formula": "C3H6N6", "space_group": "P2_1/c", "share_of_atoms": 0.321, "formation_energy_eV_per_atom": -0.23}, {"formula": "N2", "space_group": "P4_2/mnm", "share_of_atoms": 0.274, "formation_energy_eV_per_atom": -0.047, "structure_is_from": "the Materials Project"}, {"formula": "ZnCO3", "space_group": "R-3c", "share_of_atoms": 0.043, "formation_energy_eV_per_atom": -1.623, "structure_is_from": "the Materials Project"}, {"formula": "ZnO", "space_group": "P6_3mc", "share_of_atoms": 0.034, "formation_energy_eV_per_atom": -1.665, "structure_is_from": "the Materials Project"}], "energy_above_that_mixture_meV_per_atom": 217}, "measured": ["Measured at an unlisted temperature: a = 7.560 Å, b = 15.038 Å, c = 6.879 Å and β = 107.33° (Liu et al., Dalton Transactions, 2008; COD 7004274). The relaxed volume is 6.2% smaller. In the measured cell, the relaxed fractional coordinates put every atom but H within 0.13 Å of its measured place, and every H within 0.43 Å. A measured place of H is often rough, above all where it was found with X-rays, which hardly see H and put it too near the atom that it is bonded to.", "Measured: volume 9.57 Å³/atom (293 K, diffraction)."], "notes_on_the_results": {"notes": ["DFT reaches this structure both by itself and after a learned potential has taken the relaxation's first steps. No distortion of lower symmetry was looked for, except any that an order of spins or orbitals brings, so the crystal may be unstable against one.", "Its volume ends 6% smaller than in the measured structure from which it began. The calculation leaves out thermal and zero-point expansion.", "Through its 2 O and 4 N, Zn shares corners with 4 C. Through its 3 N, each C shares corners with 1 Zn and 1 C (C–N–C 123°).", "The strongest bonds, judged by their lengths, form separate ZnC₄O₂N₁₈H₈ and H₂O groups, and the shortest contact between those is O–H at 1.66 Å. Between atoms other than H it is O–N at 2.68 Å.", "No moments survive from a start with parallel spins.", "The band gap is direct, at the zone-boundary point k = (0.5, 0, 0). Here k is in the reciprocal axes of the conventional cell."]}, "run_times": {"relaxation_and_ground_state": ["The learned potential PET-MAD, first guess at the structure, which DFT may not use (78 atoms): 25 s on 4 vCPUs (Intel Xeon).", "r²SCAN+rVV10 single point, 2 runs (78 atoms, 12 k-points, spin-polarised): 11 to 24 s each on 16 vCPUs.", "r²SCAN+rVV10 relaxation, 4 runs (78 atoms): from 21 s (8 k-points, 10 steps) to 41 s (12 k-points, 13 steps) on 16 vCPUs (Intel Xeon), summing to 2.2 min.", "r²SCAN+rVV10 single point with band energies, 2 runs (78 atoms, 12 k-points): 14 s (bands at 17 k-points) and 24 s (bands at 49 k-points) on 16 vCPUs (Intel Xeon).", "Together these used 56 vCPU-minutes."]}}